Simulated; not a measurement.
{"series": "Capture at the (0/-1) level of H_i in 4H-SiC, alone and with a neighbouring defect", "what_changes": "the neighbour", "about": "These values are gathered from the members' own records, and the series may have further members that aren't given here. A pair of members is compared in the methods that have both. The methods disagree on it if two put it in opposite orders, each by more than any stated margin, and it's otherwise too close to tell if one is within that margin. Signs are counted likewise. A percentage is null where the mean size is within the margin. Agreement between methods doesn't show that they're right.", "quantities": [{"quantity": "the level above the valence band, in eV", "methods_and_checks": ["DFT, in supercells of 120 to 224 sites, with the screened hybrid HSE06, r²SCAN with 1/ε∞ of exact exchange (DD-r²SCAN), the middle-range hybrid HISS and plain r²SCAN. Each has its own band edges and its own curves, along the line between the two charges' minima. A small v is a vacancy. HSE06's levels passed their lab check, missing 55 measured ones, mostly in Si, Ge and GaN, by 0.13 eV on average (10% of the gap), while HISS's and r²SCAN's failed it. HSE06's differences within a host missed by 0.14 eV, nearly their own mean size, its only three in oxides were about 0.4 eV too shallow, and no gate oxide or silicon nitride was checked."], "members": [{"member": "H_i", "note": "0 is never the stable charge. Its own record has further notes.", "HSE06": 1.24, "DD-r²SCAN": 1.36, "HISS": 1.51, "r²SCAN": 0.85}, {"member": "v_C–H_i", "note": "It lies on the quasi-cubic site of C.", "HSE06": 2.6, "DD-r²SCAN": 2.82, "r²SCAN": 2.23}, {"member": "v_Si–H_i", "note": "It lies on the hexagonal site of Si. Its own record has further notes.", "HSE06": 1.45, "DD-r²SCAN": 1.68, "HISS": 1.96, "r²SCAN": 1.05}, {"member": "Be_Si–H_i", "note": "It lies on the quasi-cubic site of Si. Its own record has further notes.", "DD-r²SCAN": 0.44, "HISS": 0.51}, {"member": "C_Si–H_i", "note": "It lies on the quasi-cubic site of Si.", "HSE06": 2.61, "DD-r²SCAN": 2.8, "HISS": 2.99, "r²SCAN": 2.23}, {"member": "C_i–H_i", "note": "Its own record has further notes.", "HSE06": 2.7, "DD-r²SCAN": 2.92, "HISS": 3.13, "r²SCAN": 2.32}, {"member": "O_C–H_i", "note": "It lies on the quasi-cubic site of C. Its own record has further notes. It's outside the gap in r²SCAN.", "HSE06": 2.89}, {"member": "Mg_Si–H_i", "note": "It lies on the quasi-cubic site of Si.", "DD-r²SCAN": 0.81, "HISS": 0.88, "r²SCAN": 0.42}, {"member": "Cl_C–H_i", "note": "It lies on the hexagonal site of C. Its own record has further notes.", "HSE06": 3.02, "DD-r²SCAN": 3.09, "HISS": 3.38, "r²SCAN": 2.53}, {"member": "Ge_Si–H_i", "note": "It lies on the quasi-cubic site of Si. 0 is never the stable charge. Its own record has further notes.", "HSE06": 1.22, "DD-r²SCAN": 1.34, "HISS": 1.49, "r²SCAN": 0.83}]}, {"quantity": "the mean of the two charges' relaxation energies, in eV", "methods_and_checks": ["DFT, in supercells of 120 to 224 sites, with the screened hybrid HSE06, r²SCAN with 1/ε∞ of exact exchange (DD-r²SCAN), the middle-range hybrid HISS and plain r²SCAN. Each has its own band edges and its own curves, along the line between the two charges' minima. A small v is a vacancy. These missed their lab check: 20 in HSE06, mostly in GaN, were too large by 0.17 eV on average (53% of their mean), as an offset and not a factor, though changes within a host were good to 28%."], "members": [{"member": "H_i", "note": "0 is never the stable charge. Its own record has further notes.", "HSE06": 0.68, "DD-r²SCAN": 0.69, "HISS": 0.8, "r²SCAN": 0.58}, {"member": "v_C–H_i", "note": "It lies on the quasi-cubic site of C.", "HSE06": 0.44, "DD-r²SCAN": 0.46, "r²SCAN": 0.44}, {"member": "v_Si–H_i", "note": "It lies on the hexagonal site of Si. Its own record has further notes. In HISS v_Si–H_i(-1) changes its electronic state on the way to the conduction band, probably as its remaining hole hops to the carrier's atom.", "HSE06": 0.27, "r²SCAN": 0.25}, {"member": "Be_Si–H_i", "note": "It lies on the quasi-cubic site of Si. Its own record has further notes. HSE06's, DD-r²SCAN's and HISS's rest on an extended curve.", "HSE06": 0.34, "DD-r²SCAN": 0.4, "HISS": 0.62}, {"member": "C_Si–H_i", "note": "It lies on the quasi-cubic site of Si.", "HSE06": 0.63, "DD-r²SCAN": 0.67, "HISS": 0.74, "r²SCAN": 0.59}, {"member": "C_i–H_i", "note": "Its own record has further notes.", "HSE06": 0.34, "DD-r²SCAN": 0.35, "HISS": 0.39, "r²SCAN": 0.3}, {"member": "O_C–H_i", "note": "It lies on the quasi-cubic site of C. Its own record has further notes. HSE06's rests on an extended curve."}, {"member": "Mg_Si–H_i", "note": "It lies on the quasi-cubic site of Si.", "HSE06": 0.33, "DD-r²SCAN": 0.35, "HISS": 0.45, "r²SCAN": 0.2}, {"member": "Cl_C–H_i", "note": "It lies on the hexagonal site of C. Its own record has further notes.", "HSE06": 0.54, "DD-r²SCAN": 0.64, "HISS": 0.68, "r²SCAN": 0.51}, {"member": "Ge_Si–H_i", "note": "It lies on the quasi-cubic site of Si. 0 is never the stable charge. Its own record has further notes.", "HSE06": 0.67, "DD-r²SCAN": 0.68, "HISS": 0.79, "r²SCAN": 0.57}]}, {"quantity": "the classical barrier to capturing an electron, in eV, where the level is in the gap and the curves give one under 2.5", "methods_and_checks": ["DFT, in supercells of 120 to 224 sites, with the screened hybrid HSE06, r²SCAN with 1/ε∞ of exact exchange (DD-r²SCAN), the middle-range hybrid HISS and plain r²SCAN. Each has its own band edges and its own curves, along the line between the two charges' minima. A small v is a vacancy. These missed their lab check: half of 16 in HSE06 were 0.12 to 2.3 eV where the measured activation energy is under 0.09, so a high one doesn't show that the real capture is slow."], "members": [{"member": "H_i", "note": "0 is never the stable charge. Its own record has further notes."}, {"member": "v_C–H_i", "note": "It lies on the quasi-cubic site of C.", "HSE06": 0.01, "DD-r²SCAN": 0.05, "r²SCAN": 0.0}, {"member": "v_Si–H_i", "note": "It lies on the hexagonal site of Si. Its own record has further notes."}, {"member": "Be_Si–H_i", "note": "It lies on the quasi-cubic site of Si. Its own record has further notes."}, {"member": "C_Si–H_i", "note": "It lies on the quasi-cubic site of Si.", "HSE06": 0.02, "DD-r²SCAN": 0.09, "HISS": 0.04, "r²SCAN": 0.01}, {"member": "C_i–H_i", "note": "Its own record has further notes.", "HSE06": 0.01, "DD-r²SCAN": 0.05, "HISS": 0.02, "r²SCAN": 0.0}, {"member": "O_C–H_i", "note": "It lies on the quasi-cubic site of C. Its own record has further notes."}, {"member": "Mg_Si–H_i", "note": "It lies on the quasi-cubic site of Si. HSE06's is over 2.5."}, {"member": "Cl_C–H_i", "note": "It lies on the hexagonal site of C. Its own record has further notes. DD-r²SCAN's rests on an extended curve.", "HSE06": 0.09, "DD-r²SCAN": 0.02, "HISS": 0.06}, {"member": "Ge_Si–H_i", "note": "It lies on the quasi-cubic site of Si. 0 is never the stable charge. Its own record has further notes."}]}, {"quantity": "the classical barrier to capturing a hole, in eV, where the level is in the gap and the curves give one under 2.5", "methods_and_checks": ["DFT, in supercells of 120 to 224 sites, with the screened hybrid HSE06, r²SCAN with 1/ε∞ of exact exchange (DD-r²SCAN), the middle-range hybrid HISS and plain r²SCAN. Each has its own band edges and its own curves, along the line between the two charges' minima. A small v is a vacancy. These missed their lab check: half of 16 in HSE06 were 0.12 to 2.3 eV where the measured activation energy is under 0.09, so a high one doesn't show that the real capture is slow."], "members": [{"member": "H_i", "note": "0 is never the stable charge. Its own record has further notes. DD-r²SCAN's, HISS's and r²SCAN's rest on an extended curve.", "r²SCAN": 0.05}, {"member": "v_C–H_i", "note": "It lies on the quasi-cubic site of C. HSE06's is over 2.5. r²SCAN's rests on an extended curve."}, {"member": "v_Si–H_i", "note": "It lies on the hexagonal site of Si. Its own record has further notes."}, {"member": "Be_Si–H_i", "note": "It lies on the quasi-cubic site of Si. Its own record has further notes. HSE06's, DD-r²SCAN's and HISS's rest on an extended curve.", "HSE06": 0.0, "DD-r²SCAN": 0.03, "HISS": 0.0}, {"member": "C_Si–H_i", "note": "It lies on the quasi-cubic site of Si. HSE06's is over 2.5."}, {"member": "C_i–H_i", "note": "Its own record has further notes. HSE06's is over 2.5."}, {"member": "O_C–H_i", "note": "It lies on the quasi-cubic site of C. Its own record has further notes. HSE06's is 0.7 to 1.0, by where the extension begins. In HSE06 the range of the hole's barrier includes an extension from a point at which two orbitals seem to mix, which tends to be too high."}, {"member": "Mg_Si–H_i", "note": "It lies on the quasi-cubic site of Si. HSE06's, DD-r²SCAN's and HISS's rest on an extended curve."}, {"member": "Cl_C–H_i", "note": "It lies on the hexagonal site of C. Its own record has further notes. HSE06's is over 2.5."}, {"member": "Ge_Si–H_i", "note": "It lies on the quasi-cubic site of Si. 0 is never the stable charge. Its own record has further notes. DD-r²SCAN's, HISS's and r²SCAN's rest on an extended curve.", "r²SCAN": 0.05}]}]}